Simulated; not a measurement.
{"formula": "Ni2RhIr", "space_group": "Pmm2", "property": "relaxed structure and formation energy", "method": {"name": "r²SCAN", "program": "our DFT code", "known_error": "On magnetic metals in our tests, it missed measured formation enthalpies by 0.08 eV per atom and volumes by 2% on average. Its competing phases and elements may have used any of our builds. Put on one zero, their energies agreed within 0.13 meV per atom in nine of ten, but about one magnetic run in fifty ended in another state."}, "notes": ["A learned potential took the relaxation's first steps, and DFT finished it. No distortion of lower symmetry was looked for, except any that an order of spins or orbitals brings, so the crystal may be unstable against one.", "The values with spin–orbit coupling rest on a further run, with no atom moved and the spins started along c. All the others leave it out. In our tests on six compounds, our DFT code and VASP differed by 0.01 eV per atom on average in the coupling's effect on the formation energy.", "The hull is built from a list of measured and predicted phases of these elements, in the same method. Most of those were relaxed by a learned potential and then loosely by DFT, which in a few left the potential's cell as it was.", "In our tests the cohesive energies of 22 transition metals missed by 0.4 eV per atom on average, and a compound carries its elements' errors in proportion.", "The states at the Fermi level are averaged over about 0.1 eV.", "A label such as Ni1 counts that element's sites, in the structure's order.", "The formation energy is relative to ferromagnetic fcc Ni, fcc Rh and fcc Ir.", "r²SCAN can give a metal moments that are too large, or that the real one lacks, and can choose the wrong order."], "values": {"formation_energy_eV_per_atom": 0.037, "energy_above_hull_meV_per_atom": 52, "cohesive_energy_eV_per_atom": 5.43, "band_gap_eV": 0.0, "states_at_fermi_level_per_eV_per_atom": 1.15, "unenhanced_sommerfeld_coefficient_mJ_per_K2_per_mol_of_atoms": 2.7, "density_g_per_cm3": 13.79, "volume_Å3_per_atom": 12.42, "magnetic_order": "antiferromagnetic", "kind_of_order_is_decided_in_this_method": true, "net_moment_μB_per_formula_unit": 0.0, "formation_energy_with_spin_orbit_eV_per_atom": 0.027, "band_gap_with_spin_orbit_eV": 0.0, "states_at_fermi_level_with_spin_orbit_per_eV_per_atom": 1.18, "dimensions_of_bonding": 3, "is_polar": true, "nearest_neighbours_Å": {"Ni–Ir": 2.49, "Ni–Rh": 2.51}, "neighbours": {"Ni1": "2 Rh at 2.51 and 2.60 Å, 6 Ni (4 at 2.57 and 2 at 2.65 Å) and 4 Ir at 2.59 Å [cuboctahedron]", "Ni2": "2 Ir at 2.49 and 2.63 Å, 6 Ni (4 at 2.57 and 2 at 2.65 Å) and 4 Rh at 2.60 Å [cuboctahedron]", "Rh": "6 Ni (1 at 2.51 and 5 at 2.60 Å), 4 Ir at 2.63 Å and 2 Rh at 2.65 Å [cuboctahedron]", "Ir": "6 Ni (1 at 2.49, 4 at 2.59 and 1 at 2.63 Å), 4 Rh at 2.63 Å and 2 Ir at 2.65 Å [cuboctahedron]"}, "lowest_mixture_of_other_formulas": [{"formula": "Rh2Ir", "space_group": "Immm", "share_of_atoms": 0.375, "formation_energy_eV_per_atom": -0.025, "structure_is_from": "Alexandria"}, {"formula": "Ni", "share_of_atoms": 0.375}, {"formula": "NiIr", "space_group": "I4_1/amd", "share_of_atoms": 0.25, "formation_energy_eV_per_atom": -0.021, "structure_is_from": "Alexandria"}], "energy_above_that_mixture_meV_per_atom": 52}, "structure": {"cell": {"a": 2.645, "b": 3.669, "c": 5.118}, "sites": [["Ni", "1a", 0, 0, 0], ["Ni", "1d", 0.5, 0.5, 0.2398], ["Rh", "1a", 0, 0, 0.4914], ["Ir", "1d", 0.5, 0.5, 0.7534]], "relaxed_in": "r²SCAN", "before_relaxation": {"source": "a calculated one from the Alexandria database", "space_group": "Pmm2", "cell": {"a": 2.681, "b": 3.697, "c": 5.151}, "sites": [["Ni", "1a", 0, 0, 0], ["Ni", "1d", 0.5, 0.5, 0.2408], ["Rh", "1a", 0, 0, 0.4937], ["Ir", "1d", 0.5, 0.5, 0.753]]}}, "notes_on_the_results": {"notes": ["Another structure of this formula, one built by analogy with a form of Mn₂RhIr, in space group Fm-3m, lies 81 meV per atom above the crystal."]}, "run_times": {"relaxation_and_ground_state": ["The learned potential PET-OMat, first guess at the structure, which DFT may not use (4 atoms): 9 s on 4 vCPUs (Intel Xeon).", "Our DFT code, r²SCAN single point, 37 runs: from 11 s (4 atoms, 630 k-points, light settings) to 72 s (8 atoms, 360 k-points, spin-polarised, light settings) on 4 vCPUs (Intel Xeon), summing to 25 min.", "Our DFT code, r²SCAN single point (8 atoms, 2,128 k-points, spin-polarised): 60 s on 16 vCPUs (Intel Xeon).", "Our DFT code, r²SCAN relaxation, 7 runs: from 15 s (4 atoms, 700 k-points, spin-polarised, 2 steps) to 29 s (4 atoms, 4,256 k-points, spin-polarised, 5 steps) on 16 vCPUs, summing to 2.7 min.", "Our DFT code, r²SCAN relaxation (4 atoms, 700 k-points, 6 steps): 25 s on 4 vCPUs (Intel Xeon).", "Our DFT code, r²SCAN single point, 2 runs (4 atoms, 630 k-points, spin-polarised, light settings): 1.9 to 2.1 min each on 4 vCPUs (Intel Xeon).", "Our DFT code, r²SCAN single point (8 atoms, 1,024 k-points, spin-polarised): 55 s on 16 vCPUs (Intel Xeon).", "Our DFT code, r²SCAN single point with band energies (8 atoms, 2,128 k-points, bands at 390 k-points, spin-polarised): 1.7 min on 16 vCPUs (Intel Xeon).", "Our DFT code, r²SCAN single point with density of states (8 atoms, 192 k-points, 1,536-point k-mesh for the density of states, spin-polarised): 38 s on 16 vCPUs (Intel Xeon).", "Our DFT code, r²SCAN+SOC single point with density of states (8 atoms, 192 k-points, 1,536-point k-mesh for the density of states): 67 s on 16 vCPUs (Intel Xeon).", "Together these used 4.1 vCPU-hours."]}}